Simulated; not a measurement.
{"formula": "Na3LiPu2Se6", "space_group": "C2/m", "property": "electric field gradients and quadrupole couplings", "method": {"name": "r²SCAN+rVV10", "program": "dft", "known_error": "In our tests on 74 crystals, none a known magnet or with a U, 83 quadrupole couplings lay typically 10% from the measured ones, but small ones can be far off, and in four salts with nearly degenerate d orbitals Fe's Mössbauer splittings were mostly 1.6 to 3 times too large."}, "notes": ["The gradients are for atoms at rest. Vzz is the tensor's principal value of largest size. A coupling is the size of eQVzz/h, for the isotope's tabulated quadrupole moment Q (Stone, IAEA, INDC(NDS)-0833, 2021). A site's number counts its element's sites in the structure's order.", "Spin–orbit coupling is left out, which can move the gradients at and beside Pu. In our tests it moved some heavy elements' by next to nothing, and Bi's in Bi₂Se₃ by over half.", "The gradients are those of the magnetic state, whose order, uneven filling of the orbitals or slight distortion can give a site a gradient or an asymmetry that the structure's symmetry forbids. Where it makes a site's atoms differ, the largest is given. An NQR line leaves out the hyperfine field of that order, which would split it.", "The remaining notes are on the crystal's structure and ground state.", "A partly filled 5f shell has several states in r²SCAN, and a calculation can end in one that is up to 0.1 eV per atom above the lowest, with another gap and another ranking of the magnetic orders.", "r²SCAN puts the filled 5f levels of plutonium too high and the empty ones too low, so the real gap may be much wider than r²SCAN's.", "r²SCAN+rVV10 can choose the wrong magnetic order, or give one to a crystal that really has none."], "caution": "Some of these results are doubtful; see the notes after them.", "structure": {"cell": {"a": 7.076, "b": 12.429, "c": 7.184, "beta": 109.53}, "sites": [["Na", "2a", 0, 0, 0], ["Na", "4g", 0, 0.337, 0], ["Li", "2d", 0, 0.5, 0.5], ["Pu", "4h", 0, 0.1667, 0.5], ["Se", "4i", 0.2357, 0, 0.7299], ["Se", "8j", 0.2466, 0.3292, 0.7297]], "relaxed_in": "r²SCAN+rVV10", "starting_structure": "a calculated one from the Alexandria database"}, "values": {"sites": {"Na1": {"Vzz_1e21_V_per_m2": -0.5, "asymmetry": 0.01, "Vzz_axis": "towards a neighbouring Se", "isotope": "23Na", "quadrupole_coupling_size_MHz": 1.25, "highest_NQR_line_MHz": 0.627}, "Na2": {"Vzz_1e21_V_per_m2": 0.196, "asymmetry": 1.0, "isotope": "23Na", "quadrupole_coupling_size_MHz": 0.492, "highest_NQR_line_MHz": 0.284}, "Li": {"Vzz_1e21_V_per_m2": 0.02, "asymmetry": 0.34, "isotope": "7Li", "quadrupole_coupling_size_MHz": 0.019, "highest_NQR_line_MHz": 0.01}, "Pu": {"Vzz_1e21_V_per_m2": null}, "Se1": {"Vzz_1e21_V_per_m2": 2.64, "asymmetry": 0.31}, "Se2": {"Vzz_1e21_V_per_m2": -1.43, "asymmetry": 0.39}}}, "ground_state": {"method": "r²SCAN+rVV10", "program": "dft", "energy_above_hull_meV_per_atom": 12, "magnetic_order": "ferromagnetic"}, "notes_on_the_results": {"notes": ["In 10²¹ V/m², Vzz comes out as −13.1 (asymmetry 0.83) at Pu. That isn't given as a value, since the f shell may be partly filled, and this calculation can't be relied on for which of its orbitals are filled.", "Where the asymmetry is near 1, Vzz's sign and axis say little.", "The remaining notes are on the crystal's structure and ground state.", "The ground state's moments on plutonium are the spins alone, without the orbital moments that spin–orbit coupling brings. The real moments on plutonium, and their order, may be quite different, or they may vanish."]}, "run_times": {"this_property": ["r²SCAN+rVV10 single point with electric field gradients (12 atoms, 160 k-points, spin-polarised): 2.8 min on 16 vCPUs (AMD EPYC)."]}}